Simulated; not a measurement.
{"formula": "CaScCo4", "space_group": "F-43m", "property": "optical response and colour of a metal", "method": {"name": "r²SCAN", "program": "dft", "known_error": "In our tests on 21 metals, its reflectance near 633 nm missed the measured one by 4 percentage points in the median, but by 19 to 28 in copper, TiN and AuAl₂, and in an earlier test by 38 in VN."}, "notes": ["The spectrum is that of independent particles, without local fields or spin–orbit coupling. The free electrons' damping isn't calculated, but taken as 0.1 eV. The transitions between bands are smeared by 0.1 eV, and their lifetimes, which would smooth peaks and dips, are left out.", "A reflectance is a flat surface's at normal incidence, and the colour is that of its mirror reflection in daylight. They and ε are means over polarisations. The film is free-standing and has that mean ε, and the sunlight is AM1.5G. The sphere is far smaller than the wavelength, and a value for a range is a mean over photon energy.", "These are the figures of the magnetic order that is given, and can change much with that order. The plasma energy and colour can be far off if the moments are false.", "The lowest plasmon is taken as the first energy at which ε₁ rises through zero with an ε₂ under 2, or under 5 if that zero is sharp. The strongest peak of energy loss can lie far higher. Over 8 eV ε₁ often grazes zero, so the plasmon can be many eV wide, and another zero could have counted. Its energy hasn't been tested against measurement.", "The remaining notes are on the crystal's structure and ground state.", "r²SCAN puts the magnetic metals Cr, Fe and Co too low in energy beside many of their compounds, so one that has been made can seem unstable, most of all where that element is among its competing phases.", "r²SCAN can give a metal moments that are too large, or that the real one lacks, and can choose the wrong order."], "values": {"unscreened_plasma_energy_of_free_electrons_eV": 3.89, "lowest_plasmon_eV": 8.9, "interband_onset_eV": null, "reflectance_percent": {"450 nm": 55, "550 nm": 62, "633 nm": 64, "650 nm": 63}, "permittivity_at_633_nm": {"ε1": -8.5, "ε2": 25}, "interband_ε2": {"0.5 eV": 27, "0.75 eV": 41, "1 eV": 63, "1.25 eV": 48, "1.5 eV": 28, "2 eV": 24, "3 eV": 11, "5 eV": 6.2}, "plasmonic_quality_−ε1/ε2_at_633_nm": 0.33, "colour_CIELAB": {"L*": 83, "a*": 1, "b*": 5, "C*": 5}, "sunlight_absorbed_by_an_opaque_piece_percent": 37, "daylight_through_a_10_nm_film_percent": 22, "absorption_of_a_small_sphere_in_water_um2_per_um3": {"400 to 700 nm": 17, "700 to 1350 nm": 3.9}, "mean_interband_ε2_from_800_to_2500_nm": 44}, "structure": {"cell": {"a": 7.045}, "sites": [["Ca", "4a", 0, 0, 0], ["Sc", "4c", 0.25, 0.25, 0.25], ["Co", "16e", 0.6241, 0.6241, 0.6241]], "relaxed_in": "r²SCAN", "starting_structure": "a calculated one from the Alexandria database"}, "ground_state": {"method": "r²SCAN", "program": "dft", "energy_above_hull_meV_per_atom": 127, "magnetic_order": "ferrimagnetic"}, "notes_on_the_results": {"notes": ["The mean ε₁ first rises through zero at 0.57 eV, but with an ε₂ of 35 that is too damped to count as a plasmon. The lowest zero that is sharp, or has little loss, is the plasmon at 8.90 eV.", "Up to 8 eV, the mean ε₂ of the transitions between bands has a local peak of 64 at 1.0 eV. It is already over 1 at 0.3 eV, the lowest energy that is looked at, so no onset is given. A clear window, in which it stays under 1 just above the plasmon, is looked for only where the plasmon lies under 5 eV.", "The absorption of a small sphere of it in water has no strong, clear peak between 0.5 and 5 eV, but rises to 85 μm² per μm³ by 5 eV. The sphere's plasmon needs ε₁ near −3.5 and a small ε₂."]}, "run_times": {"this_property": ["r²SCAN single point with independent-particle optics (6 atoms, 1,024 k-points, 106 bands, k·p interpolation between the k-points, spin-polarised): 87 s on 4 vCPUs (AMD EPYC)."]}}